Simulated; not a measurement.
{"formula": "C8H18N12", "space_group": "P-1", "property": "relaxed structure and formation energy", "method": {"name": "r²SCAN+rVV10", "program": "dft", "known_error": "On molecular and organic crystals with hydrogen in our tests, none with a Hubbard U, it put 14 formation energies 0.1 eV per atom below their measured enthalpies, and made volumes 5% too small, on average. Its competing phases and elements may have used any of our builds. Put on one zero, their energies agreed within 0.13 meV per atom in nine of ten, but about one magnetic run in fifty ended in another state."}, "notes": ["The hull is built from a list of measured and predicted phases of these elements, in the same method. Most of those were relaxed by a learned potential and then loosely by DFT, which in a few left the potential's cell as it was.", "The formation energy leaves out zero-point energy, which matters with so much hydrogen, and in our tests those of compounds rich in N–H bonds lay 0.06 to 0.19 eV per atom below their measured enthalpies.", "The cohesive energy is relative to free atoms, and not to free molecules.", "An organic compound can lie far above the hull and still keep, since its bonds change only over high barriers.", "The groups are judged by their atoms' distances, and leave out bonds to metals.", "A label such as C1 counts that element's sites, in the structure's order.", "The formation energy is relative to graphite, H₂ molecules and N₂ molecules.", "Our list of phases has no other structure of this formula, so none was compared.", "In a crystal of molecules, the gap in r²SCAN+rVV10 was typically 35 to 45% narrower than by G₀W₀ in our tests."], "structure": {"cell": {"a": 8.683, "b": 8.87, "c": 9.462, "alpha": 67.64, "beta": 85.19, "gamma": 71.12}, "sites": [["C", "2i", 0.0472, 0.3452, 0.2289], ["C", "2i", 0.1324, 0.0515, 0.7818], ["C", "2i", 0.1455, 0.4415, 0.2689], ["C", "2i", 0.2649, 0.2355, 0.0782], ["C", "2i", 0.2708, 0.0841, 0.3539], ["C", "2i", 0.3409, 0.3641, 0.0933], ["C", "2i", 0.3801, 0.1877, 0.3616], ["C", "2i", 0.4047, 0.3874, 0.6975], ["H", "2i", 0.0232, 0.5804, 0.8795], ["H", "2i", 0.0353, 0.7606, 0.3823], ["H", "2i", 0.0349, 0.6962, 0.6822], ["H", "2i", 0.0883, 0.1171, 0.1955], ["H", "2i", 0.1079, 0.5771, 0.1943], ["H", "2i", 0.1373, 0.2847, 0.6366], ["H", "2i", 0.1312, 0.431, 0.3873], ["H", "2i", 0.1869, 0.2871, 0.9752], ["H", "2i", 0.1919, 0.0643, 0.4506], ["H", "2i", 0.2825, 0.4951, 0.0135], ["H", "2i", 0.3398, 0.9605, 0.3472], ["H", "2i", 0.3566, 0.117, 0.0804], ["H", "2i", 0.3801, 0.1925, 0.4752], ["H", "2i", 0.4138, 0.1426, 0.8214], ["H", "2i", 0.43, 0.7932, 0.1319], ["H", "2i", 0.4707, 0.3265, 0.072], ["H", "2i", 0.4464, 0.4562, 0.289], ["H", "2i", 0.5056, 0.1313, 0.3355], ["N", "2i", 0.0528, 0.9362, 0.8419], ["N", "2i", 0.0849, 0.1927, 0.6504], ["N", "2i", 0.1443, 0.8136, 0.9658], ["N", "2i", 0.1636, 0.1879, 0.2126], ["N", "2i", 0.2429, 0.6086, 0.5272], ["N", "2i", 0.27, 0.0035, 0.8644], ["N", "2i", 0.2701, 0.4391, 0.6096], ["N", "2i", 0.2718, 0.8538, 0.979], ["N", "2i", 0.3202, 0.3659, 0.249], ["N", "2i", 0.3502, 0.6622, 0.5609], ["N", "2i", 0.4539, 0.5252, 0.6687], ["N", "2i", 0.4796, 0.2269, 0.7932]], "relaxed_in": "r²SCAN+rVV10", "before_relaxation": {"source": "a measured one from the Crystallography Open Database", "space_group": "P-1", "cell": {"a": 8.798, "b": 8.893, "c": 9.776, "alpha": 67.83, "beta": 86.18, "gamma": 71.79}, "sites": [["C", "2i", 0.0523, 0.3465, 0.232], ["C", "2i", 0.1334, 0.0475, 0.7825], ["C", "2i", 0.1547, 0.4387, 0.2696], ["C", "2i", 0.2578, 0.2351, 0.0854], ["C", "2i", 0.2678, 0.0834, 0.3514], ["C", "2i", 0.3409, 0.3574, 0.1007], ["C", "2i", 0.38, 0.1828, 0.3604], ["C", "2i", 0.4013, 0.3916, 0.6974], ["H", "2i", 0.013, 0.5779, 0.8613], ["H", "2i", 0.0157, 0.775, 0.3772], ["H", "2i", 0.0211, 0.6833, 0.6881], ["H", "2i", 0.0922, 0.1287, 0.1994], ["H", "2i", 0.1196, 0.561, 0.2038], ["H", "2i", 0.1311, 0.2672, 0.6369], ["H", "2i", 0.1404, 0.431, 0.3731], ["H", "2i", 0.1882, 0.2915, 0.9931], ["H", "2i", 0.2039, 0.0618, 0.44], ["H", "2i", 0.2916, 0.4739, 0.0267], ["H", "2i", 0.3313, 0.9721, 0.3466], ["H", "2i", 0.339, 0.1311, 0.0812], ["H", "2i", 0.3815, 0.1839, 0.4611], ["H", "2i", 0.4194, 0.163, 0.8185], ["H", "2i", 0.4477, 0.783, 0.1417], ["H", "2i", 0.4558, 0.3193, 0.0815], ["H", "2i", 0.4644, 0.455, 0.2988], ["H", "2i", 0.4904, 0.1249, 0.3411], ["N", "2i", 0.0573, 0.9307, 0.8408], ["N", "2i", 0.0857, 0.185, 0.653], ["N", "2i", 0.1478, 0.812, 0.9638], ["N", "2i", 0.1602, 0.1889, 0.2158], ["N", "2i", 0.2424, 0.6072, 0.5283], ["N", "2i", 0.267, 0.0059, 0.8633], ["N", "2i", 0.27, 0.4378, 0.6122], ["N", "2i", 0.2711, 0.8569, 0.9769], ["N", "2i", 0.325, 0.3605, 0.2506], ["N", "2i", 0.3481, 0.663, 0.5601], ["N", "2i", 0.4499, 0.5283, 0.6675], ["N", "2i", 0.4744, 0.234, 0.7948]]}}, "values": {"formation_energy_eV_per_atom": -0.04, "energy_above_hull_meV_per_atom": 212, "cohesive_energy_eV_per_atom": 4.28, "band_gap_eV": 3.9, "gap_is_direct": true, "least_direct_gap_eV": 3.9, "density_g_per_cm3": 1.47, "volume_Å3_per_atom": 8.38, "magnetic_order": "none", "covalent_groups_of_non_metals_per_formula_unit": {"C6H13N2": 1, "CH2N5": 1, "CH3N5": 1}, "dimensions_of_bonding": 0, "is_polar": false, "nearest_neighbours_Å": {"H–N": 1.02, "C–H": 1.09, "N–N": 1.28, "C–N": 1.34}, "neighbours": {"C1, C3, C4, C5, C6 and C7": "2 H at 1.09 Å (108 to 109° apart), 1 N at 1.47 to 1.49 Å and 1 C at 1.54 Å (N–C–C 107 to 110°)", "C2 and C8": "3 N at 1.34 to 1.36 Å", "H1, H3, H5, H7, H8, H9, H10, H11, H12, H13, H16 and H18": "1 C at 1.09 Å", "H2": "1 N at 1.02 Å, facing 1 N at 2.09 Å (N–H···N 157°)", "H4 and H17": "1 N at 1.07 to 1.10 Å, facing 1 N at 1.56 to 1.69 Å (N–H···N 163 to 165°)", "H6, H14 and H15": "1 N at 1.02 to 1.03 Å, facing 1 N at 1.88 to 1.99 Å (N–H···N 172 to 174°)", "N1, N6 and N7": "1 C at 1.34 Å and 1 N at 1.35 Å (C–N–N 105 to 106°)", "N2 and N12": "2 H at 1.02 to 1.03 Å (114 to 119° apart) and 1 C at 1.34 to 1.36 Å", "N3, N5, N8 and N10": "2 N at 1.28 to 1.35 Å (107 to 112° apart)", "N4": "1 H at 1.10 Å and 3 C at 1.49 Å", "N9": "3 C (2 at 1.47 and 1 at 1.48 Å)", "N11": "1 H at 1.07 Å, 1 C at 1.35 Å and 1 N at 1.35 Å (C–N–N 108°)"}, "lowest_mixture_of_other_formulas": [{"formula": "C3H6N6", "space_group": "P2_1/c", "share_of_atoms": 0.592, "formation_energy_eV_per_atom": -0.23}, {"formula": "NH3", "space_group": "P2_13", "share_of_atoms": 0.316, "formation_energy_eV_per_atom": -0.365, "structure_is_from": "the Materials Project"}, {"formula": "C", "share_of_atoms": 0.092}], "energy_above_that_mixture_meV_per_atom": 212}, "measured": ["Measured at 173 K: a = 8.798 Å, b = 8.893 Å, c = 9.776 Å, α = 67.83°, β = 86.18° and γ = 71.79° (Laus et al., Crystals, 2012; COD 1508426). The relaxed volume is 5.2% smaller. In the measured cell, the relaxed fractional coordinates put every atom but H within 0.10 Å of its measured place, and every H within 0.22 Å. A measured place of H is often rough, above all where it was found with X-rays, which hardly see H and put it too near the atom that it is bonded to."], "notes_on_the_results": {"notes": ["DFT reaches this structure both by itself and after a learned potential has taken the relaxation's first steps. No distortion of lower symmetry was looked for, except any that an order of spins or orbitals brings, so the crystal may be unstable against one.", "Its volume ends 5% smaller than in the measured structure from which it began. The calculation leaves out thermal and zero-point expansion.", "The strongest bonds, judged by their lengths, form separate C₆H₁₃N₂, CH₃N₅ and CH₂N₅ groups, and the shortest contact between those is H–N at 1.56 Å. Between atoms other than H it is N–N at 2.63 Å.", "No moments survive from a start with parallel spins.", "The band gap is direct, at the zone-boundary point k = (0, 0.5, 0). The valence bands are as high at the zone-boundary point k = (0, 0.5, 0.5), to within 0.01 eV. Here k is in the reciprocal axes of the conventional cell."]}, "run_times": {"relaxation_and_ground_state": ["The learned potential PET-MAD, first guess at the structure, which DFT may not use (76 atoms): 77 s on 4 vCPUs (AMD EPYC).", "r²SCAN+rVV10 single point, 2 runs (76 atoms, 18 k-points, spin-polarised): 16 to 18 s each on 16 vCPUs (AMD EPYC).", "r²SCAN+rVV10 relaxation, 3 runs (76 atoms): from 24 s (12 k-points, 11 steps) to 49 s (18 k-points, 15 steps) on 16 vCPUs (AMD EPYC), summing to 99 s.", "r²SCAN+rVV10 single point with band energies, 2 runs (76 atoms, 18 k-points): 26 s (bands at 59 k-points) and 30 s (bands at 97 k-points) on 16 vCPUs.", "Together these used 56 vCPU-minutes."]}}